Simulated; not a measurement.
{"formula": "MgGeP2", "space_group": "I-42d", "property": "lattice thermal conductivity", "of": {"temperature_K": 600}, "method": {"name": "the phonons' Boltzmann equation with three-phonon, four-phonon and isotope scattering, and wave-like tunnelling between branches, on forces from r²SCAN", "program": "The DFT code, phono3py 4.13 and FourPhonon 1.3, with our own scripts for the force constants", "known_error": "In our test of r²SCAN near 300 K on 44 crystals that are bonded in three dimensions, it lay typically 13% above single crystals' measured values and 50% above polycrystals', and one in ten was off by a factor of 2."}, "notes": ["The crystal is taken as perfectly ordered, and any mixing of its elements on one kind of site, as in a solid solution, would usually lower the conductivity, and greatly if their masses differ widely.", "The conductivity is a mean over directions, for the perfect lattice as it is at 0 K, whether or not that survives to this temperature.", "The force constants were fitted to the forces in 140 randomly displaced supercells, with Born charges found by perturbation theory with r²SCAN.", "The strongest bonds set the cubic forces' share, which says little of a loosely held atom.", "The carriers' medians are weighted by the heat that each mode carries, and that of the free path needn't be the product of the other two. These medians follow whichever modes still carry the heat, so more scattering can raise them.", "Branches are counted from the lowest at each wavevector.", "The phonons' mesh has 1,210 wavevectors, and a listed mode's share of the heat is that of all its equivalent wavevectors together. The modes nearest Γ also stand for the longer waves that the mesh misses, so their shares, and those of the lowest frequencies, depend on the mesh.", "Tunnelling between branches is in the conductivity, and is left out of the shares of the heat and of the medians. Tunnelling isn't calculated again for any figure in grains, with one isotope or without four-phonon scattering.", "The grains' walls are taken to scatter every phonon.", "Wavevectors q are in the reciprocal axes of the conventional cell.", "The remaining notes are on the crystal's structure and ground state.", "The gap in r²SCAN is typically 20 to 30% too narrow, by our tests."], "values": {"conductivity_W_per_m_K": 11, "conductivity_by_axis_W_per_m_K": {"a": 10, "b": 10, "c": 12}, "isotopically_pure_conductivity_W_per_m_K": 11, "conductivity_in_100_nm_grains_W_per_m_K": 5.9, "lattice_thermal_diffusivity_mm2_per_s": 5.9, "isochoric_heat_capacity_MJ_per_m3_K": 1.81, "heat_carriers": {"median_free_path_nm": 79, "median_speed_km_per_s": 3.2, "median_lifetime_ps": 24, "percent_of_heat_capacity_that_carries_half_the_heat": 1.0}, "frequency_below_which_heat_is_carried_cm-1": {"50%": 62, "90%": 148}, "percent_of_heat_by_frequency_cm-1": {"0 to 20": 3, "20 to 40": 24, "40 to 60": 23, "60 to 80": 20, "80 to 100": 9, "100 to 120": 4, "120 to 140": 6, "140 to 160": 4, "160 to 180": 2, "180 to 200": 2, "over 200": 4}, "percent_of_heat_by_branch": {"1": 28, "2": 29, "3": 22, "4": 2, "5": 2, "6": 2, "7 to 24": 15}, "modes_that_carry_the_most_heat": [{"branch": 3, "at": "q = (1/11, 0, 1/5)", "equivalent_wavevectors": 8, "frequency_cm-1": 52, "speed_km_per_s": 6.1, "lifetime_ps": 39, "percent_of_heat": 3.6}, {"branch": 3, "at": "q = (1/11, 0, 0)", "equivalent_wavevectors": 4, "frequency_cm-1": 32, "speed_km_per_s": 6.0, "lifetime_ps": 74, "percent_of_heat": 3.3}, {"branch": 2, "at": "q = (1/11, 0, 0)", "equivalent_wavevectors": 4, "frequency_cm-1": 21, "speed_km_per_s": 3.9, "lifetime_ps": 150, "percent_of_heat": 3.0}, {"branch": 1, "at": "q = (1/11, 0, 0)", "equivalent_wavevectors": 4, "frequency_cm-1": 18, "speed_km_per_s": 3.4, "lifetime_ps": 190, "percent_of_heat": 2.7}, {"branch": 2, "at": "q = (1/11, 0, 1/5)", "equivalent_wavevectors": 8, "frequency_cm-1": 33, "speed_km_per_s": 3.9, "lifetime_ps": 60, "percent_of_heat": 2.2}, {"branch": 3, "at": "q = (1/11, 1/11, 1/5)", "equivalent_wavevectors": 8, "frequency_cm-1": 64, "speed_km_per_s": 6.2, "lifetime_ps": 24, "percent_of_heat": 1.9}, {"branch": 1, "at": "q = (2/11, 1/11, 1/5)", "equivalent_wavevectors": 16, "frequency_cm-1": 40, "speed_km_per_s": 3.6, "lifetime_ps": 40, "percent_of_heat": 1.8}, {"branch": 1, "at": "q = (1/11, 0, 1/5)", "equivalent_wavevectors": 8, "frequency_cm-1": 21, "speed_km_per_s": 2.6, "lifetime_ps": 110, "percent_of_heat": 1.7}], "heat_capacity_weighted_anharmonic_linewidth_percent_of_frequency": 1.6, "cubic_forces_at_classical_thermal_displacements_percent_of_harmonic": 24, "four_phonon_percent_of_heat_carrying_phonons_scattering": 13, "tunnelling_percent_of_conductivity": 2}, "structure": {"cell": {"a": 5.766, "c": 10.611}, "sites": [["Mg", "4a", 0, 0, 0], ["Ge", "4b", 0, 0, 0.5], ["P", "8d", 0.2805, 0.25, 0.125]], "relaxed_in": "r²SCAN", "starting_structure": "a calculated one from the Materials Project"}, "ground_state": {"method": "r²SCAN", "program": "dft", "energy_above_hull_meV_per_atom": 4, "magnetic_order": "none"}, "notes_on_the_results": {"notes": ["The conductivity would be 15% higher without four-phonon scattering, and 1% lower in the relaxation-time approximation.", "Our own correction for the longest sound waves, which phono3py's mesh samples poorly, gives 11% of the conductivity.", "A separate calculation of its harmonic spectrum, by frozen waves, found no imaginary mode at its own wavevectors."]}, "run_times": {"this_property": ["Drawing of randomly displaced supercells: 1 s on 4 vCPUs (Intel Xeon).", "r²SCAN single point, 54 runs: from 7 s to 26 s (both of those: 40 atoms, 9 k-points) on 16 vCPUs, summing to 10 min.", "r²SCAN single point, 90 runs: from 10 s (24 atoms, 12 k-points) to 43 s (32 atoms, 12 k-points) on 4 vCPUs, summing to 37 min.", "r²SCAN DFPT permittivity and Born charges with their ground state (8 atoms, 5×5×5 k-mesh, 6×6×6 k-mesh for the field's response in a reduced basis): 99 s on 16 vCPUs (AMD EPYC).", "phono3py and FourPhonon, phonon Boltzmann transport with three-phonon scattering and randomly sampled four-phonon processes, after a fit of force constants to given forces (8 atoms, 1,210 three-phonon q-points): 3.1 min on 16 vCPUs (Intel Xeon).", "Together these used 6.4 vCPU-hours."]}}